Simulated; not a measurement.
{"material": "amorphous Ta₀.₆Si₀.₄O₁.₄N₀.₆ on 4H-SiC", "family": "amorphous insulators on GaN and silicon carbide", "design": {"channel": "4H-SiC", "host": "Ta", "guest": "Si", "share": 0.4, "nitrogen": 0.3}, "what": "one periodic stack of amorphous Ta₀.₆Si₀.₄O₁.₄N₀.₆ and 4H-SiC(0001), with two interfaces", "formula": "Ta21C120H24N25O55Si134", "method": "Quenched from the melt with the learned potential PET-MAD, and partly relaxed in r²SCAN with the channel's inner planes held. The barriers use this stack's line-up, HSE06 edges for the channel, and dielectric-dependent PBE0 edges for the vibrating glass. The channel is two mirrored halves, whose backs are capped with hydrogen and face each other across a gap.", "check_against_measurements": {"summary": "Barriers for holes were compared with 18 photoemission values from three groups, mostly of simple oxides on GaN. A change of insulator within one group's values was 0.63 eV off, against 1.03 eV for predicting no change, but among the metal oxides alone it was hardly better than predicting no change. Barriers for electrons failed the same check (1.6 eV off, no better than no change), and oxynitrides, the interface's own dipole and the other properties are unchecked.", "properties": {"barrier for holes": {"bar": "missed, with an error in a change of 0.63 eV, where 0.5 was allowed and predicting no change gives 1.03", "least_change_taken_as_resolved": "0.65 eV"}}, "failed": {"barrier for electrons": "an error in a change of 1.63 eV, against a bar of 0.50 and 1.60 for predicting no change"}}, "known_limit": "Against 12 measured cases on GaN and SiC, ten of this method's conduction edges were within about 0.8 eV, as often high as low. MgO's was about 3 eV too low, and that of an oxide of Al and Ti 1.5 eV too high. So a change in the barrier for electrons between insulators was no better than predicting none.", "caveats": ["By our own rule, a cell is partly crystallised if its cations' strongest Bragg peak is over half a perfect crystal's. Glassy ones have 0.15 to 0.4 of it, and some lie between.", "The hybrid's gaps of these glasses can miss those of real films by about 2 eV either way. Silica's is 9.9 eV against a measured 8.9 (Afanas'ev and Stesmans, 2000), and MgO's barriers on GaN are 2.3 eV for holes and 0.1 for electrons, against a measured 1.2 and 2.8 (Supardan and colleagues, 2019)."], "quench_ps": 13.8, "partly_crystallised": false, "strongest_bragg_peak_of_the_cations": 0.277, "barriers_ev": {"electrons": 0.154, "holes": 1.201}, "r2scan_gap_at_one_k_point_ev": 1.383, "largest_force_left_ev_angstrom": 0.104, "structure_from_learned_potential": {"lattice_angstrom": [[9.228, 5.328, 0.0], [-9.228, 5.328, 0.0], [0.0, 0.0, 45.618]], "sites_fractional": [["Si", 0.9998, 0.5006, 0.6004], ["Si", 0.1612, 0.8293, 0.6002], ["Si", 1.0, 0.9985, 0.6007], ["Si", 0.1667, 0.3318, 0.6027], ["Si", 0.3307, 0.668, 0.6001], ["Si", 0.3308, 0.1638, 0.6017], ["Si", 0.4956, 0.4969, 0.6006], ["Si", 0.6623, 0.8289, 0.6003], ["Si", 0.502, 0.0016, 0.6002], ["Si", 0.6632, 0.3316, 0.6011], ["Si", 0.8246, 0.6641, 0.6016], ["Si", 0.829, 0.1674, 0.5999], ["C", 0.1644, 0.6661, 0.5858], ["C", 0.3308, 0.9981, 0.5878], ["C", 0.1661, 0.1665, 0.5873], ["C", 0.3298, 0.4992, 0.5877], ["C", 0.4981, 0.8328, 0.5869], ["C", 0.4946, 0.3308, 0.5871], ["C", 0.6615, 0.6632, 0.5859], ["C", 0.8315, 0.9987, 0.588], ["C", 0.665, 0.1659, 0.585], ["C", 0.8326, 0.5013, 0.5878], ["C", 0.9948, 0.8299, 0.5871], ["C", 0.0005, 0.333, 0.5876], ["Si", 0.1661, 0.6667, 0.5451], ["Si", 0.3331, 0.0002, 0.5459], ["Si", 0.1669, 0.1671, 0.5459], ["Si", 0.3325, 0.4995, 0.5459], ["Si", 0.4998, 0.8333, 0.5455], ["Si", 0.4987, 0.3326, 0.5458], ["Si", 0.6657, 0.6657, 0.5453], ["Si", 0.8329, 0.9996, 0.5459], ["Si", 0.6664, 0.1666, 0.545], ["Si", 0.8333, 0.5005, 0.5461], ["Si", 0.9987, 0.8322, 0.5457], ["Si", 0.0004, 0.3334, 0.5458], ["C", 0.1667, 0.5, 0.5319], ["C", 0.3333, 0.8333, 0.5319], ["C", 0.1667, 1.0, 0.5319], ["C", 0.3333, 0.3333, 0.5319], ["C", 0.5, 0.6667, 0.5319], ["C", 0.5, 0.1667, 0.5319], ["C", 0.6667, 0.5, 0.5319], ["C", 0.8333, 0.8333, 0.5319], ["C", 0.6667, 1.0, 0.5319], ["C", 0.8333, 0.3333, 0.5319], ["C", 0.0, 0.6667, 0.5319], ["C", 0.0, 0.1667, 0.5319], ["Si", 0.1667, 0.5, 0.4903], ["Si", 0.3333, 0.8333, 0.4903], ["Si", 0.1667, 1.0, 0.4903], ["Si", 0.3333, 0.3333, 0.4903], ["Si", 0.5, 0.6667, 0.4903], ["Si", 0.5, 0.1667, 0.4903], ["Si", 0.6667, 0.5, 0.4903], ["Si", 0.8333, 0.8333, 0.4903], ["Si", 0.6667, 1.0, 0.4903], ["Si", 0.8333, 0.3333, 0.4903], ["Si", 0.0, 0.6667, 0.4903], ["Si", 0.0, 0.1667, 0.4903], ["C", 0.1667, 0.6667, 0.4765], ["C", 0.3333, 0.0, 0.4765], ["C", 0.1667, 0.1667, 0.4765], ["C", 0.3333, 0.5, 0.4765], ["C", 0.5, 0.8333, 0.4765], ["C", 0.5, 0.3333, 0.4765], ["C", 0.6667, 0.6667, 0.4765], ["C", 0.8333, 0.0, 0.4765], ["C", 0.6667, 0.1667, 0.4765], ["C", 0.8333, 0.5, 0.4765], ["C", 0.0, 0.8333, 0.4765], ["C", 0.0, 0.3333, 0.4765], ["Si", 0.1667, 0.6667, 0.4351], ["Si", 0.3333, 0.0, 0.4351], ["Si", 0.1667, 0.1667, 0.4351], ["Si", 0.3333, 0.5, 0.4351], ["Si", 0.5, 0.8333, 0.4351], ["Si", 0.5, 0.3333, 0.4351], ["Si", 0.6667, 0.6667, 0.4351], ["Si", 0.8333, 0.0, 0.4351], ["Si", 0.6667, 0.1667, 0.4351], ["Si", 0.8333, 0.5, 0.4351], ["Si", 0.0, 0.8333, 0.4351], ["Si", 0.0, 0.3333, 0.4351], ["C", 1.0, 0.5, 0.4215], ["C", 0.1667, 0.8333, 0.4215], ["C", 0.0, 0.0, 0.4215], ["C", 0.1667, 0.3333, 0.4215], ["C", 0.3333, 0.6667, 0.4215], ["C", 0.3333, 0.1667, 0.4215], ["C", 0.5, 0.5, 0.4215], ["C", 0.6667, 0.8333, 0.4215], ["C", 0.5, 1.0, 0.4215], ["C", 0.6667, 0.3333, 0.4215], ["C", 0.8333, 0.6667, 0.4215], ["C", 0.8333, 0.1667, 0.4215], ["Si", 1.0, 0.5, 0.38], ["Si", 0.1667, 0.8333, 0.38], ["Si", 0.0, 0.0, 0.38], ["Si", 0.1667, 0.3333, 0.38], ["Si", 0.3333, 0.6667, 0.38], ["Si", 0.3333, 0.1667, 0.38], ["Si", 0.5, 0.5, 0.38], ["Si", 0.6667, 0.8333, 0.38], ["Si", 0.5, 1.0, 0.38], ["Si", 0.6667, 0.3333, 0.38], ["Si", 0.8333, 0.6667, 0.38], ["Si", 0.8333, 0.1667, 0.38], ["C", 0.1667, 0.6667, 0.3661], ["C", 0.3333, 0.0, 0.3661], ["C", 0.1667, 0.1667, 0.3661], ["C", 0.3333, 0.5, 0.3661], ["C", 0.5, 0.8333, 0.3661], ["C", 0.5, 0.3333, 0.3661], ["C", 0.6667, 0.6667, 0.3661], ["C", 0.8333, 0.0, 0.3661], ["C", 0.6667, 0.1667, 0.3661], ["C", 0.8333, 0.5, 0.3661], ["C", 0.0, 0.8333, 0.3661], ["C", 0.0, 0.3333, 0.3661], ["H", 0.1667, 0.6667, 0.3427], ["H", 0.3333, 0.0, 0.3427], ["H", 0.1667, 0.1667, 0.3427], ["H", 0.3333, 0.5, 0.3427], ["H", 0.5, 0.8333, 0.3427], ["H", 0.5, 0.3333, 0.3427], ["H", 0.6667, 0.6667, 0.3427], ["H", 0.8333, 0.0, 0.3427], ["H", 0.6667, 0.1667, 0.3427], ["H", 0.8333, 0.5, 0.3427], ["H", 0.0, 0.8333, 0.3427], ["H", 0.0, 0.3333, 0.3427], ["Si", 0.9892, 0.4964, 0.9977], ["Si", 0.1684, 0.8413, 0.0012], ["Si", 0.9914, 0.0022, 0.9995], ["Si", 0.169, 0.3386, 0.9974], ["Si", 0.3305, 0.6692, 0.0013], ["Si", 0.34, 0.1746, 0.998], ["Si", 0.5078, 0.5014, 0.9991], ["Si", 0.6598, 0.8369, 0.9994], ["Si", 0.4984, 0.0035, 0.0029], ["Si", 0.6624, 0.3334, 0.0035], ["Si", 0.8429, 0.6735, 0.9975], ["Si", 0.8326, 0.1726, 0.0015], ["C", 0.1605, 0.6662, 0.0127], ["C", 0.3337, 0.0069, 0.0144], ["C", 0.1659, 0.1687, 0.0107], ["C", 0.3364, 0.5024, 0.0121], ["C", 0.4971, 0.8343, 0.0154], ["C", 0.4978, 0.3359, 0.0156], ["C", 0.6719, 0.6736, 0.0111], ["C", 0.8276, 0.0025, 0.014], ["C", 0.6672, 0.1687, 0.0156], ["C", 0.8307, 0.5042, 0.0138], ["C", 0.9999, 0.8397, 0.0136], ["C", 0.0025, 0.3371, 0.0128], ["Si", 0.1649, 0.6659, 0.0547], ["Si", 0.3332, 0.0017, 0.0555], ["Si", 0.1667, 0.1671, 0.054], ["Si", 0.3338, 0.4998, 0.0545], ["Si", 0.4999, 0.8332, 0.056], ["Si", 0.4991, 0.3336, 0.0559], ["Si", 0.6681, 0.6679, 0.0542], ["Si", 0.832, 0.0001, 0.0554], ["Si", 0.6671, 0.1668, 0.0563], ["Si", 0.8334, 0.5018, 0.0551], ["Si", 0.9995, 0.8343, 0.0551], ["Si", 0.001, 0.3344, 0.0547], ["C", 0.1667, 0.5, 0.0689], ["C", 0.3333, 0.8333, 0.0689], ["C", 0.1667, 1.0, 0.0689], ["C", 0.3333, 0.3333, 0.0689], ["C", 0.5, 0.6667, 0.0689], ["C", 0.5, 0.1667, 0.0689], ["C", 0.6667, 0.5, 0.0689], ["C", 0.8333, 0.8333, 0.0689], ["C", 0.6667, 1.0, 0.0689], ["C", 0.8333, 0.3333, 0.0689], ["C", 0.0, 0.6667, 0.0689], ["C", 0.0, 0.1667, 0.0689], ["Si", 0.1667, 0.5, 0.1104], ["Si", 0.3333, 0.8333, 0.1104], ["Si", 0.1667, 1.0, 0.1104], ["Si", 0.3333, 0.3333, 0.1104], ["Si", 0.5, 0.6667, 0.1104], ["Si", 0.5, 0.1667, 0.1104], ["Si", 0.6667, 0.5, 0.1104], ["Si", 0.8333, 0.8333, 0.1104], ["Si", 0.6667, 1.0, 0.1104], ["Si", 0.8333, 0.3333, 0.1104], ["Si", 0.0, 0.6667, 0.1104], ["Si", 0.0, 0.1667, 0.1104], ["C", 0.1667, 0.6667, 0.1242], ["C", 0.3333, 0.0, 0.1242], ["C", 0.1667, 0.1667, 0.1242], ["C", 0.3333, 0.5, 0.1242], ["C", 0.5, 0.8333, 0.1242], ["C", 0.5, 0.3333, 0.1242], ["C", 0.6667, 0.6667, 0.1242], ["C", 0.8333, 0.0, 0.1242], ["C", 0.6667, 0.1667, 0.1242], ["C", 0.8333, 0.5, 0.1242], ["C", 0.0, 0.8333, 0.1242], ["C", 0.0, 0.3333, 0.1242], ["Si", 0.1667, 0.6667, 0.1656], ["Si", 0.3333, 0.0, 0.1656], ["Si", 0.1667, 0.1667, 0.1656], ["Si", 0.3333, 0.5, 0.1656], ["Si", 0.5, 0.8333, 0.1656], ["Si", 0.5, 0.3333, 0.1656], ["Si", 0.6667, 0.6667, 0.1656], ["Si", 0.8333, 0.0, 0.1656], ["Si", 0.6667, 0.1667, 0.1656], ["Si", 0.8333, 0.5, 0.1656], ["Si", 0.0, 0.8333, 0.1656], ["Si", 0.0, 0.3333, 0.1656], ["C", 1.0, 0.5, 0.1793], ["C", 0.1667, 0.8333, 0.1793], ["C", 0.0, 0.0, 0.1793], ["C", 0.1667, 0.3333, 0.1793], ["C", 0.3333, 0.6667, 0.1793], ["C", 0.3333, 0.1667, 0.1793], ["C", 0.5, 0.5, 0.1793], ["C", 0.6667, 0.8333, 0.1793], ["C", 0.5, 1.0, 0.1793], ["C", 0.6667, 0.3333, 0.1793], ["C", 0.8333, 0.6667, 0.1793], ["C", 0.8333, 0.1667, 0.1793], ["Si", 1.0, 0.5, 0.2208], ["Si", 0.1667, 0.8333, 0.2208], ["Si", 0.0, 0.0, 0.2208], ["Si", 0.1667, 0.3333, 0.2208], ["Si", 0.3333, 0.6667, 0.2208], ["Si", 0.3333, 0.1667, 0.2208], ["Si", 0.5, 0.5, 0.2208], ["Si", 0.6667, 0.8333, 0.2208], ["Si", 0.5, 1.0, 0.2208], ["Si", 0.6667, 0.3333, 0.2208], ["Si", 0.8333, 0.6667, 0.2208], ["Si", 0.8333, 0.1667, 0.2208], ["C", 0.1667, 0.6667, 0.2346], ["C", 0.3333, 0.0, 0.2346], ["C", 0.1667, 0.1667, 0.2346], ["C", 0.3333, 0.5, 0.2346], ["C", 0.5, 0.8333, 0.2346], ["C", 0.5, 0.3333, 0.2346], ["C", 0.6667, 0.6667, 0.2346], ["C", 0.8333, 0.0, 0.2346], ["C", 0.6667, 0.1667, 0.2346], ["C", 0.8333, 0.5, 0.2346], ["C", 0.0, 0.8333, 0.2346], ["C", 0.0, 0.3333, 0.2346], ["H", 0.1667, 0.6667, 0.2581], ["H", 0.3333, 0.0, 0.2581], ["H", 0.1667, 0.1667, 0.2581], ["H", 0.3333, 0.5, 0.2581], ["H", 0.5, 0.8333, 0.2581], ["H", 0.5, 0.3333, 0.2581], ["H", 0.6667, 0.6667, 0.2581], ["H", 0.8333, 0.0, 0.2581], ["H", 0.6667, 0.1667, 0.2581], ["H", 0.8333, 0.5, 0.2581], ["H", 0.0, 0.8333, 0.2581], ["H", 0.0, 0.3333, 0.2581], ["O", 0.3699, 0.2016, 0.9624], ["N", 0.6134, 0.3009, 0.8026], ["O", 0.5168, 0.3382, 0.6884], ["O", 0.8512, 0.1171, 0.8559], ["O", 0.2547, 0.5527, 0.9135], ["Ta", 0.2897, 0.627, 0.7672], ["O", 0.1747, 0.6484, 0.6853], ["O", 0.3142, 0.1529, 0.6389], ["N", 0.2967, 0.8038, 0.7533], ["O", 0.6913, 0.4088, 0.8526], ["O", 0.9514, 0.1168, 0.6867], ["O", 0.6507, 0.8029, 0.6358], ["Ta", 0.801, 0.0708, 0.766], ["Si", 0.013, 0.9949, 0.9003], ["N", 0.9244, 0.3351, 0.9045], ["Si", 0.1716, 0.6686, 0.6505], ["Ta", 0.2867, 0.3781, 0.8345], ["O", 0.6437, 0.0951, 0.7629], ["N", 0.4055, 0.8476, 0.9166], ["N", 0.6415, 0.6796, 0.6885], ["Ta", 0.3566, 0.898, 0.7981], ["N", 0.6579, 0.604, 0.8006], ["O", 0.6506, 0.1688, 0.6843], ["Si", 0.068, 0.5356, 0.71], ["N", 0.0744, 0.0069, 0.8664], ["Ta", 0.9788, 0.312, 0.8678], ["Ta", 0.2684, 0.9511, 0.7359], ["N", 0.367, 0.2457, 0.8431], ["N", 0.3525, 0.056, 0.7753], ["Si", 0.6462, 0.6613, 0.6515], ["O", 0.2061, 0.1536, 0.6901], ["N", 0.1827, 0.3579, 0.8696], ["N", 0.6345, 0.8523, 0.9601], ["O", 0.823, 0.955, 0.7306], ["O", 0.344, 0.6923, 0.9655], ["Ta", 0.8003, 0.0046, 0.9404], ["O", 0.5906, 0.921, 0.8724], ["O", 0.3502, 0.4461, 0.697], ["O", 0.0964, 0.6819, 0.9224], ["N", 0.1556, 0.8149, 0.6385], ["O", 0.1491, 0.5157, 0.7379], ["O", 0.9909, 0.4586, 0.8428], ["Si", 0.7543, 0.9526, 0.8687], ["Si", 0.6567, 0.1735, 0.6488], ["O", 0.9279, 0.668, 0.8316], ["O", 0.3932, 0.3607, 0.9197], ["Si", 0.816, 0.515, 0.7428], ["O", 0.031, 0.5175, 0.6366], ["O", 0.3152, 0.6766, 0.6358], ["O", 0.2199, 0.7108, 0.8719], ["N", 0.0388, 0.2024, 0.7521], ["O", 0.4864, 0.9892, 0.9674], ["O", 0.9678, 0.8623, 0.6866], ["Ta", 0.5397, 0.2269, 0.7651], ["O", 0.0203, 0.9937, 0.6358], ["Ta", 0.5097, 0.5156, 0.7271], ["Ta", 0.6061, 0.7371, 0.8136], ["Ta", 0.9881, 0.2667, 0.6627], ["N", 0.7354, 0.6189, 0.7372], ["Ta", 0.181, 0.0609, 0.8337], ["O", 0.1699, 0.8564, 0.9657], ["O", 0.4937, 0.0363, 0.8248], ["N", 0.6989, 0.3424, 0.7327], ["O", 0.5084, 0.1122, 0.8806], ["O", 0.0364, 0.8831, 0.9196], ["O", 0.7475, 0.9127, 0.7888], ["O", 0.907, 0.2234, 0.7944], ["N", 0.1709, 0.3245, 0.6414], ["Ta", 0.1475, 0.9666, 0.6636], ["Si", 0.4662, 0.8447, 0.9512], ["O", 0.4355, 0.5742, 0.8334], ["Ta", 0.0507, 0.0881, 0.7215], ["Si", 0.5881, 0.2504, 0.7043], ["Ta", 0.103, 0.6674, 0.8375], ["O", 0.8257, 0.1746, 0.9644], ["O", 0.2021, 0.8931, 0.8253], ["Si", 0.5147, 0.3437, 0.9452], ["O", 0.7341, 0.8298, 0.8452], ["N", 0.089, 0.9526, 0.7399], ["Si", 0.0394, 0.7699, 0.9424], ["O", 0.5254, 0.0166, 0.6357], ["O", 0.6718, 0.0765, 0.9205], ["O", 0.792, 0.6632, 0.6372], ["N", 0.2051, 0.6756, 0.8042], ["O", 0.535, 0.4878, 0.9641], ["N", 0.9394, 0.4627, 0.9617], ["N", 0.131, 0.1858, 0.8123], ["Ta", 0.3563, 0.3402, 0.6654], ["O", 0.4639, 0.3547, 0.7519], ["O", 0.0812, 0.1562, 0.9156], ["Ta", 0.7566, 0.5121, 0.8129], ["Ta", 0.2219, 0.3606, 0.92], ["O", 0.6433, 0.3652, 0.9212], ["Si", 0.0756, 0.2646, 0.7871], ["Ta", 0.8061, 0.7821, 0.7121], ["O", 0.2438, 0.9231, 0.6929], ["Ta", 0.538, 0.223, 0.8441], ["O", 0.4536, 0.1198, 0.7227], ["O", 0.9792, 0.3844, 0.6925], ["O", 0.6359, 0.3045, 0.9686], ["O", 0.8617, 0.524, 0.777], ["O", 0.2086, 0.4308, 0.794], ["O", 0.943, 0.9942, 0.9642], ["Si", 0.5358, 0.9933, 0.8969], ["O", 0.4699, 0.7906, 0.7956], ["N", 0.6562, 0.3178, 0.6368], ["N", 0.4519, 0.6182, 0.7499], ["N", 0.4949, 0.5015, 0.6391], ["Si", 0.2409, 0.696, 0.907], ["N", 0.8282, 0.9408, 0.9014], ["O", 0.9598, 0.5898, 0.7216], ["Ta", 0.7988, 0.3277, 0.9374], ["N", 0.8197, 0.1781, 0.6377], ["O", 0.1793, 0.351, 0.961], ["O", 0.8864, 0.692, 0.9617]]}, "structure_after_r2scan": {"lattice_angstrom": [[9.228, 5.328, 0.0], [-9.228, 5.328, 0.0], [0.0, 0.0, 45.618]], "sites_fractional": [["Si", 0.0011, 0.4995, 0.6005], ["Si", 0.1628, 0.8275, 0.6001], ["Si", 0.0017, 0.9963, 0.6009], ["Si", 0.1684, 0.3303, 0.6025], ["Si", 0.3327, 0.6669, 0.5999], ["Si", 0.3323, 0.1623, 0.6013], ["Si", 0.4969, 0.4958, 0.6003], ["Si", 0.6633, 0.8278, 0.6004], ["Si", 0.5032, 1.0, 0.6002], ["Si", 0.6646, 0.3306, 0.6016], ["Si", 0.826, 0.6628, 0.6015], ["Si", 0.8307, 0.1655, 0.5999], ["C", 0.1658, 0.6646, 0.5858], ["C", 0.3322, 0.9967, 0.5878], ["C", 0.1671, 0.1649, 0.5873], ["C", 0.3312, 0.4983, 0.5877], ["C", 0.4996, 0.8319, 0.5869], ["C", 0.4965, 0.3299, 0.5872], ["C", 0.6628, 0.6625, 0.586], ["C", 0.833, 0.9971, 0.5883], ["C", 0.6664, 0.1652, 0.5853], ["C", 0.8336, 0.4999, 0.588], ["C", 0.9961, 0.8282, 0.5872], ["C", 0.0016, 0.3319, 0.5879], ["Si", 0.1662, 0.6664, 0.5451], ["Si", 0.3333, 0.9998, 0.5458], ["Si", 0.167, 0.1668, 0.5459], ["Si", 0.3326, 0.4992, 0.5458], ["Si", 0.5001, 0.8332, 0.5455], ["Si", 0.4991, 0.3324, 0.5458], ["Si", 0.6658, 0.6656, 0.5453], ["Si", 0.8331, 0.9992, 0.546], ["Si", 0.6667, 0.1665, 0.5451], ["Si", 0.8335, 0.5002, 0.5461], ["Si", 0.9989, 0.8318, 0.5457], ["Si", 0.0006, 0.3332, 0.5459], ["C", 0.1667, 0.5, 0.5319], ["C", 0.3333, 0.8333, 0.5319], ["C", 0.1667, 1.0, 0.5319], ["C", 0.3333, 0.3333, 0.5319], ["C", 0.5, 0.6667, 0.5319], ["C", 0.5, 0.1667, 0.5319], ["C", 0.6667, 0.5, 0.5319], ["C", 0.8333, 0.8333, 0.5319], ["C", 0.6667, 1.0, 0.5319], ["C", 0.8333, 0.3333, 0.5319], ["C", 0.0, 0.6667, 0.5319], ["C", 0.0, 0.1667, 0.5319], ["Si", 0.1667, 0.5, 0.4903], ["Si", 0.3333, 0.8333, 0.4903], ["Si", 0.1667, 1.0, 0.4903], ["Si", 0.3333, 0.3333, 0.4903], ["Si", 0.5, 0.6667, 0.4903], ["Si", 0.5, 0.1667, 0.4903], ["Si", 0.6667, 0.5, 0.4903], ["Si", 0.8333, 0.8333, 0.4903], ["Si", 0.6667, 1.0, 0.4903], ["Si", 0.8333, 0.3333, 0.4903], ["Si", 0.0, 0.6667, 0.4903], ["Si", 0.0, 0.1667, 0.4903], ["C", 0.1667, 0.6667, 0.4765], ["C", 0.3333, 0.0, 0.4765], ["C", 0.1667, 0.1667, 0.4765], ["C", 0.3333, 0.5, 0.4765], ["C", 0.5, 0.8333, 0.4765], ["C", 0.5, 0.3333, 0.4765], ["C", 0.6667, 0.6667, 0.4765], ["C", 0.8333, 0.0, 0.4765], ["C", 0.6667, 0.1667, 0.4765], ["C", 0.8333, 0.5, 0.4765], ["C", 0.0, 0.8333, 0.4765], ["C", 0.0, 0.3333, 0.4765], ["Si", 0.1667, 0.6667, 0.4351], ["Si", 0.3333, 0.0, 0.4351], ["Si", 0.1667, 0.1667, 0.4351], ["Si", 0.3333, 0.5, 0.4351], ["Si", 0.5, 0.8333, 0.4351], ["Si", 0.5, 0.3333, 0.4351], ["Si", 0.6667, 0.6667, 0.4351], ["Si", 0.8333, 0.0, 0.4351], ["Si", 0.6667, 0.1667, 0.4351], ["Si", 0.8333, 0.5, 0.4351], ["Si", 0.0, 0.8333, 0.4351], ["Si", 0.0, 0.3333, 0.4351], ["C", 1.0, 0.5, 0.4215], ["C", 0.1667, 0.8333, 0.4215], ["C", 0.0, 0.0, 0.4215], ["C", 0.1667, 0.3333, 0.4215], ["C", 0.3333, 0.6667, 0.4215], ["C", 0.3333, 0.1667, 0.4215], ["C", 0.5, 0.5, 0.4215], ["C", 0.6667, 0.8333, 0.4215], ["C", 0.5, 1.0, 0.4215], ["C", 0.6667, 0.3333, 0.4215], ["C", 0.8333, 0.6667, 0.4215], ["C", 0.8333, 0.1667, 0.4215], ["Si", 1.0, 0.5, 0.38], ["Si", 0.1667, 0.8333, 0.38], ["Si", 0.0, 0.0, 0.38], ["Si", 0.1667, 0.3333, 0.38], ["Si", 0.3333, 0.6667, 0.38], ["Si", 0.3333, 0.1667, 0.38], ["Si", 0.5, 0.5, 0.38], ["Si", 0.6667, 0.8333, 0.38], ["Si", 0.5, 1.0, 0.38], ["Si", 0.6667, 0.3333, 0.38], ["Si", 0.8333, 0.6667, 0.38], ["Si", 0.8333, 0.1667, 0.38], ["C", 0.1667, 0.6667, 0.3661], ["C", 0.3333, 0.0, 0.3661], ["C", 0.1667, 0.1667, 0.3661], ["C", 0.3333, 0.5, 0.3661], ["C", 0.5, 0.8333, 0.3661], ["C", 0.5, 0.3333, 0.3661], ["C", 0.6667, 0.6667, 0.3661], ["C", 0.8333, 0.0, 0.3661], ["C", 0.6667, 0.1667, 0.3661], ["C", 0.8333, 0.5, 0.3661], ["C", 0.0, 0.8333, 0.3661], ["C", 0.0, 0.3333, 0.3661], ["H", 0.1667, 0.6667, 0.3427], ["H", 0.3333, 0.0, 0.3427], ["H", 0.1667, 0.1667, 0.3427], ["H", 0.3333, 0.5, 0.3427], ["H", 0.5, 0.8333, 0.3427], ["H", 0.5, 0.3333, 0.3427], ["H", 0.6667, 0.6667, 0.3427], ["H", 0.8333, 0.0, 0.3427], ["H", 0.6667, 0.1667, 0.3427], ["H", 0.8333, 0.5, 0.3427], ["H", 0.0, 0.8333, 0.3427], ["H", 0.0, 0.3333, 0.3427], ["Si", 0.9913, 0.4947, 0.9979], ["Si", 0.1703, 0.8406, 0.0013], ["Si", 0.9944, 0.0012, 0.9998], ["Si", 0.1708, 0.3371, 0.9973], ["Si", 0.3331, 0.6685, 0.0012], ["Si", 0.3417, 0.1732, 0.9983], ["Si", 0.5101, 0.5002, 0.9991], ["Si", 0.6623, 0.8355, 0.9996], ["Si", 0.4999, 0.002, 0.0028], ["Si", 0.6641, 0.3317, 0.0035], ["Si", 0.8449, 0.6719, 0.9977], ["Si", 0.8341, 0.1708, 0.0015], ["C", 0.1628, 0.6656, 0.0125], ["C", 0.3355, 0.0057, 0.0144], ["C", 0.1679, 0.168, 0.0108], ["C", 0.3382, 0.5015, 0.0119], ["C", 0.4991, 0.8335, 0.0155], ["C", 0.4999, 0.3349, 0.0157], ["C", 0.6738, 0.6724, 0.0112], ["C", 0.8299, 0.0016, 0.0141], ["C", 0.6686, 0.1672, 0.0155], ["C", 0.8324, 0.5026, 0.0139], ["C", 0.0018, 0.8386, 0.0138], ["C", 0.0042, 0.3356, 0.0128], ["Si", 0.165, 0.6656, 0.0546], ["Si", 0.3335, 0.0016, 0.0555], ["Si", 0.1671, 0.1668, 0.054], ["Si", 0.3342, 0.4996, 0.0544], ["Si", 0.5002, 0.8331, 0.0559], ["Si", 0.4993, 0.3334, 0.0559], ["Si", 0.6684, 0.6677, 0.0542], ["Si", 0.8322, 0.9999, 0.0554], ["Si", 0.6671, 0.1663, 0.0562], ["Si", 0.8335, 0.5013, 0.0551], ["Si", 0.9997, 0.8341, 0.0551], ["Si", 0.0013, 0.334, 0.0547], ["C", 0.1667, 0.5, 0.0689], ["C", 0.3333, 0.8333, 0.0689], ["C", 0.1667, 1.0, 0.0689], ["C", 0.3333, 0.3333, 0.0689], ["C", 0.5, 0.6667, 0.0689], ["C", 0.5, 0.1667, 0.0689], ["C", 0.6667, 0.5, 0.0689], ["C", 0.8333, 0.8333, 0.0689], ["C", 0.6667, 1.0, 0.0689], ["C", 0.8333, 0.3333, 0.0689], ["C", 0.0, 0.6667, 0.0689], ["C", 0.0, 0.1667, 0.0689], ["Si", 0.1667, 0.5, 0.1104], ["Si", 0.3333, 0.8333, 0.1104], ["Si", 0.1667, 1.0, 0.1104], ["Si", 0.3333, 0.3333, 0.1104], ["Si", 0.5, 0.6667, 0.1104], ["Si", 0.5, 0.1667, 0.1104], ["Si", 0.6667, 0.5, 0.1104], ["Si", 0.8333, 0.8333, 0.1104], ["Si", 0.6667, 1.0, 0.1104], ["Si", 0.8333, 0.3333, 0.1104], ["Si", 0.0, 0.6667, 0.1104], ["Si", 0.0, 0.1667, 0.1104], ["C", 0.1667, 0.6667, 0.1242], ["C", 0.3333, 0.0, 0.1242], ["C", 0.1667, 0.1667, 0.1242], ["C", 0.3333, 0.5, 0.1242], ["C", 0.5, 0.8333, 0.1242], ["C", 0.5, 0.3333, 0.1242], ["C", 0.6667, 0.6667, 0.1242], ["C", 0.8333, 0.0, 0.1242], ["C", 0.6667, 0.1667, 0.1242], ["C", 0.8333, 0.5, 0.1242], ["C", 0.0, 0.8333, 0.1242], ["C", 0.0, 0.3333, 0.1242], ["Si", 0.1667, 0.6667, 0.1656], ["Si", 0.3333, 0.0, 0.1656], ["Si", 0.1667, 0.1667, 0.1656], ["Si", 0.3333, 0.5, 0.1656], ["Si", 0.5, 0.8333, 0.1656], ["Si", 0.5, 0.3333, 0.1656], ["Si", 0.6667, 0.6667, 0.1656], ["Si", 0.8333, 0.0, 0.1656], ["Si", 0.6667, 0.1667, 0.1656], ["Si", 0.8333, 0.5, 0.1656], ["Si", 0.0, 0.8333, 0.1656], ["Si", 0.0, 0.3333, 0.1656], ["C", 1.0, 0.5, 0.1793], ["C", 0.1667, 0.8333, 0.1793], ["C", 0.0, 0.0, 0.1793], ["C", 0.1667, 0.3333, 0.1793], ["C", 0.3333, 0.6667, 0.1793], ["C", 0.3333, 0.1667, 0.1793], ["C", 0.5, 0.5, 0.1793], ["C", 0.6667, 0.8333, 0.1793], ["C", 0.5, 1.0, 0.1793], ["C", 0.6667, 0.3333, 0.1793], ["C", 0.8333, 0.6667, 0.1793], ["C", 0.8333, 0.1667, 0.1793], ["Si", 1.0, 0.5, 0.2208], ["Si", 0.1667, 0.8333, 0.2208], ["Si", 0.0, 0.0, 0.2208], ["Si", 0.1667, 0.3333, 0.2208], ["Si", 0.3333, 0.6667, 0.2208], ["Si", 0.3333, 0.1667, 0.2208], ["Si", 0.5, 0.5, 0.2208], ["Si", 0.6667, 0.8333, 0.2208], ["Si", 0.5, 1.0, 0.2208], ["Si", 0.6667, 0.3333, 0.2208], ["Si", 0.8333, 0.6667, 0.2208], ["Si", 0.8333, 0.1667, 0.2208], ["C", 0.1667, 0.6667, 0.2346], ["C", 0.3333, 0.0, 0.2346], ["C", 0.1667, 0.1667, 0.2346], ["C", 0.3333, 0.5, 0.2346], ["C", 0.5, 0.8333, 0.2346], ["C", 0.5, 0.3333, 0.2346], ["C", 0.6667, 0.6667, 0.2346], ["C", 0.8333, 0.0, 0.2346], ["C", 0.6667, 0.1667, 0.2346], ["C", 0.8333, 0.5, 0.2346], ["C", 0.0, 0.8333, 0.2346], ["C", 0.0, 0.3333, 0.2346], ["H", 0.1667, 0.6667, 0.2581], ["H", 0.3333, 0.0, 0.2581], ["H", 0.1667, 0.1667, 0.2581], ["H", 0.3333, 0.5, 0.2581], ["H", 0.5, 0.8333, 0.2581], ["H", 0.5, 0.3333, 0.2581], ["H", 0.6667, 0.6667, 0.2581], ["H", 0.8333, 0.0, 0.2581], ["H", 0.6667, 0.1667, 0.2581], ["H", 0.8333, 0.5, 0.2581], ["H", 0.0, 0.8333, 0.2581], ["H", 0.0, 0.3333, 0.2581], ["O", 0.3746, 0.2001, 0.9629], ["N", 0.6222, 0.2949, 0.8029], ["O", 0.5212, 0.3382, 0.69], ["O", 0.8574, 0.1089, 0.8556], ["O", 0.2604, 0.5482, 0.9137], ["Ta", 0.2981, 0.6199, 0.767], ["O", 0.1818, 0.6462, 0.6852], ["O", 0.3179, 0.1514, 0.6389], ["N", 0.3068, 0.7987, 0.7538], ["O", 0.7021, 0.4016, 0.8524], ["O", 0.9545, 0.1117, 0.6868], ["O", 0.651, 0.8009, 0.636], ["Ta", 0.8096, 0.0633, 0.766], ["Si", 0.0201, 0.989, 0.8996], ["N", 0.9328, 0.3239, 0.9052], ["Si", 0.1761, 0.6663, 0.6503], ["Ta", 0.2943, 0.3716, 0.8345], ["O", 0.6519, 0.0878, 0.7635], ["N", 0.4115, 0.8432, 0.9169], ["N", 0.6441, 0.6743, 0.6882], ["Ta", 0.3695, 0.8943, 0.7981], ["N", 0.6726, 0.6002, 0.8005], ["O", 0.6544, 0.1651, 0.6841], ["Si", 0.0765, 0.5317, 0.7096], ["N", 0.0832, 0.9993, 0.8659], ["Ta", 0.9855, 0.3034, 0.8678], ["Ta", 0.2777, 0.9459, 0.7354], ["N", 0.3737, 0.2377, 0.8436], ["N", 0.3632, 0.0508, 0.7755], ["Si", 0.6479, 0.6593, 0.651], ["O", 0.2116, 0.1514, 0.6901], ["N", 0.1891, 0.3494, 0.87], ["N", 0.641, 0.8519, 0.9605], ["O", 0.8305, 0.9472, 0.7312], ["O", 0.3494, 0.692, 0.9656], ["Ta", 0.8071, 0.002, 0.94], ["O", 0.596, 0.9118, 0.8725], ["O", 0.3538, 0.4423, 0.6973], ["O", 0.1042, 0.6768, 0.9239], ["N", 0.16, 0.8128, 0.6386], ["O", 0.1581, 0.5119, 0.7377], ["O", 0.9998, 0.4517, 0.8431], ["Si", 0.7601, 0.9442, 0.8686], ["Si", 0.659, 0.1711, 0.6486], ["O", 0.9393, 0.6619, 0.8312], ["O", 0.3987, 0.3586, 0.9203], ["Si", 0.8238, 0.5104, 0.742], ["O", 0.0338, 0.5163, 0.6369], ["O", 0.3188, 0.6738, 0.6357], ["O", 0.2252, 0.7081, 0.8727], ["N", 0.0492, 0.1938, 0.752], ["O", 0.4899, 0.9865, 0.9674], ["O", 0.9779, 0.863, 0.6873], ["Ta", 0.5505, 0.2224, 0.765], ["O", 0.0247, 0.9911, 0.6362], ["Ta", 0.5162, 0.5071, 0.7266], ["Ta", 0.6173, 0.7316, 0.8129], ["Ta", 0.9904, 0.2609, 0.6625], ["N", 0.7426, 0.6126, 0.7363], ["Ta", 0.1907, 0.0532, 0.8332], ["O", 0.1725, 0.8581, 0.9659], ["O", 0.5058, 0.0309, 0.8249], ["N", 0.7072, 0.3367, 0.7326], ["O", 0.5139, 0.1048, 0.8805], ["O", 0.039, 0.8744, 0.919], ["O", 0.7603, 0.9083, 0.7898], ["O", 0.9178, 0.2171, 0.794], ["N", 0.1748, 0.3212, 0.6417], ["Ta", 0.157, 0.9671, 0.6629], ["Si", 0.4737, 0.8432, 0.9513], ["O", 0.4461, 0.5641, 0.8329], ["Ta", 0.0571, 0.0795, 0.7211], ["Si", 0.5945, 0.2481, 0.7041], ["Ta", 0.1136, 0.6612, 0.8376], ["O", 0.827, 0.1712, 0.9644], ["O", 0.2116, 0.8845, 0.8248], ["Si", 0.5194, 0.3417, 0.9454], ["O", 0.7385, 0.8186, 0.8457], ["N", 0.1011, 0.9486, 0.7404], ["Si", 0.0441, 0.7662, 0.9426], ["O", 0.5267, 0.0146, 0.6358], ["O", 0.6761, 0.0687, 0.9204], ["O", 0.7939, 0.6615, 0.6373], ["N", 0.2204, 0.6686, 0.805], ["O", 0.5421, 0.4865, 0.9644], ["N", 0.9412, 0.4575, 0.9618], ["N", 0.1394, 0.1791, 0.8126], ["Ta", 0.3591, 0.3401, 0.665], ["O", 0.474, 0.3505, 0.7527], ["O", 0.0909, 0.1492, 0.9154], ["Ta", 0.7699, 0.5067, 0.8123], ["Ta", 0.2259, 0.3553, 0.9198], ["O", 0.6476, 0.3617, 0.9212], ["Si", 0.0853, 0.2568, 0.7867], ["Ta", 0.8105, 0.7753, 0.7111], ["O", 0.254, 0.9244, 0.6926], ["Ta", 0.5473, 0.2183, 0.8441], ["O", 0.4634, 0.1163, 0.7232], ["O", 0.986, 0.3793, 0.6928], ["O", 0.6402, 0.3021, 0.9685], ["O", 0.8702, 0.5179, 0.7763], ["O", 0.2178, 0.4229, 0.7938], ["O", 0.9488, 0.993, 0.9643], ["Si", 0.5413, 0.9859, 0.8966], ["O", 0.4812, 0.7848, 0.7953], ["N", 0.6565, 0.3156, 0.6374], ["N", 0.4606, 0.6098, 0.7504], ["N", 0.4968, 0.4986, 0.639], ["Si", 0.2472, 0.6916, 0.9076], ["N", 0.8359, 0.9369, 0.9013], ["O", 0.9692, 0.5867, 0.7215], ["Ta", 0.804, 0.3242, 0.9375], ["N", 0.8219, 0.1763, 0.6379], ["O", 0.1806, 0.3463, 0.9609], ["O", 0.8917, 0.6886, 0.9621]]}, "definitions": "The barrier for holes is the channel's valence edge less the insulator's, and that for electrons is the insulator's conduction edge less the channel's. By our own rule, the glass's valence edge passes over one filled level for every 20 anions, which in oxides usually puts it 0.2 to 0.7 eV under the highest, and with nitrogen can put it further. Its conduction edge passes over up to as many empty levels that are spread over fewer than ten atoms.", "run_times": ["r²SCAN and HSE06 on the channel's crystal (8 atoms): 8 s on 16 vCPUs (Intel Xeon).", "melt, quench and vibrations of the glass with PET-MAD, 6 runs (105 atoms): 1,956 to 2,543 s each on 4 vCPUs (AMD EPYC).", "r²SCAN relaxation of the glass in the DFT code, 6 runs (105 atoms): 209 to 774 s each on 16 vCPUs (Intel Xeon).", "levels of the glass in the DFT code, once with HSE06 and twice with dielectric-dependent PBE0, 6 runs (105 atoms): 257 to 499 s each on 16 vCPUs (Intel Xeon).", "melt and quench of the insulator on the channel with PET-MAD, 10 runs (283 atoms): 594 to 4,422 s each on 16 vCPUs (AMD EPYC, Intel Xeon).", "r²SCAN relaxation of the stack in the DFT code, 10 runs (379 atoms): 228 to 555 s each on 16 vCPUs (Intel Xeon)."]}